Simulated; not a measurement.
{"formula": "C14H28CoN2O12", "space_group": "P-1", "property": "band gap", "method": {"name": "HSE06, without phonons or spin–orbit coupling", "program": "dft", "known_error": "In our tests on 44 magnetic insulators of 3d metals, HSE06 missed the measured gap, mostly an edge of absorption, by 0.7 eV on average, and was usually too wide."}, "notes": ["The least direct gap is taken within one spin.", "Excitations within a partly filled d shell can absorb light far below this gap.", "Coordinates of k are in the reciprocal axes of the conventional cell.", "The remaining notes are on the crystal's structure and ground state.", "r²SCAN+U+rVV10 can choose the wrong magnetic order, or give one to a crystal that really has none."], "caution": "The crystal's structure or ground state is in some doubt; see the notes after the results.", "values": {"band_gap_eV": 3.22, "gap_type": "between opposite spins", "valence_top_at": "Γ", "conduction_bottom_at": "zone-boundary point k = (0, 0.5, 0.5)", "least_direct_gap_eV": 3.25, "least_direct_gap_at": "zone-boundary point k = (0, 0.5, 0.5)", "sizes_of_the_largest_moments_within_atomic_spheres_μB": {"Co": 2.63}}, "structure": {"cell": {"a": 6.863, "b": 7.685, "c": 9.737, "alpha": 79.44, "beta": 87.6, "gamma": 71.03}, "sites": [["N", "2i", 0.0417, 0.8069, 0.1898], ["H", "2i", 0.0631, -0.0206, 0.6969], ["H", "2i", 0.094, 0.1806, 0.4775], ["H", "2i", 0.114, 0.3525, 0.3026], ["H", "2i", 0.1375, 0.5759, 0.0937], ["H", "2i", 0.2422, 0.1934, 0.0178], ["H", "2i", 0.2464, 0.0865, 0.1718], ["H", "2i", 0.303, 0.7646, 0.868], ["H", "2i", 0.3974, 0.8112, 0.9999], ["H", "2i", 0.3595, 0.4049, 0.5873], ["H", "2i", 0.3726, 0.3854, 0.8407], ["H", "2i", 0.4158, 0.902, 0.4046], ["H", "2i", 0.3906, 0.6228, 0.3652], ["H", "2i", 0.4373, 0.176, 0.8134], ["H", "2i", 0.5082, 0.0548, 0.334], ["Co", "1a", 0, 0, 0], ["C", "2i", 0.0097, 0.5637, 0.4353], ["C", "2i", 0.0209, 0.1292, 0.6916], ["C", "2i", 0.0385, 0.2441, 0.5682], ["C", "2i", 0.0755, 0.4982, 0.3107], ["C", "2i", 0.0892, 0.6231, 0.1919], ["C", "2i", 0.3991, 0.6425, 0.6492], ["C", "2i", 0.4745, 0.4765, 0.5756], ["O", "2i", 0.1539, 0.1554, 0.0919], ["O", "2i", 0.2832, 0.8582, 0.9307], ["O", "2i", 0.3423, 0.6085, 0.7739], ["O", "2i", 0.3978, 0.8016, 0.5868], ["O", "2i", 0.3986, 0.2528, 0.8865], ["O", "2i", 0.4331, 0.9729, 0.3128]], "relaxed_in": "r²SCAN+U+rVV10 (U = 2.3 eV on Co)", "starting_structure": "a measured one from the Crystallography Open Database"}, "ground_state": {"method": "r²SCAN+U+rVV10", "program": "dft", "energy_above_hull_meV_per_atom": 94, "band_gap_eV": 2.33, "magnetic_order": "ferromagnetic", "kind_of_order_is_decided_in_this_method": false}, "notes_on_the_results": {"notes": ["The valence top is in the minority spin, and the conduction bottom in the other.", "The remaining notes are on the crystal's structure and ground state.", "Its volume ends 7% smaller than in the measured structure from which it began. The calculation leaves out thermal and zero-point expansion.", "The lowest calculated mixture of competing phases rests on the fitted energy of Co, with which that metal's compounds are usually off by 0.1 eV for each of its atoms, and seldom by over 0.3. Alloys and other metal-rich compounds of Co are left out in r²SCAN+U+rVV10, and one of them might lower the mixture.", "The magnetic order is undecided, since the lowest states are too close to rank with confidence."]}, "run_times": {"this_property": ["HSE06 single point with band energies (57 atoms, 18 k-points, bands at 6 k-points, spin-polarised): 98 s on 16 vCPUs (AMD EPYC)."]}}